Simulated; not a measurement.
{"formula": "Ta2Ni3Si", "space_group": "P6_3/mmc", "property": "electric field gradients and quadrupole couplings", "method": {"name": "r²SCAN", "program": "our DFT code", "known_error": "In our tests on 74 crystals, none a known magnet or with a U, 83 quadrupole couplings lay typically 10% from the measured ones, but small ones can be far off, and in four salts with nearly degenerate d orbitals Fe's Mössbauer splittings were mostly 1.6 to 3 times too large."}, "notes": ["The gradients are for atoms at rest. Vzz is the tensor's principal value of largest size. A coupling is the size of eQVzz/h, for the isotope's tabulated quadrupole moment Q (Stone, IAEA, INDC(NDS)-0833, 2021).", "Spin–orbit coupling is left out, which can move the gradients at and beside Ta. In our tests it moved some heavy elements' by next to nothing, and Bi's in Bi₂Se₃ by over half.", "The gradient at Ni is less sure than the known error says. In our repeats of gradients over 0.3 × 10²¹ V/m² that passed our other checks, our DFT code's and VASP's sizes differed by over a quarter at 17 of 48 sites of Ni and 12 of 44 of Ir, against 4% of all others.", "The gradients are those of the magnetic state, whose order, uneven filling of the orbitals or slight distortion can give a site a gradient or an asymmetry that the structure's symmetry forbids. Where it makes a site's atoms differ, the largest is given. An NQR line leaves out the hyperfine field of that order, which would split it.", "The remaining notes are on the crystal's structure and ground state.", "r²SCAN can give a metal moments that are too large, or that the real one lacks, and can choose the wrong order."], "caution": "Some of these results are doubtful; see the notes after them.", "values": {"sites": {"Ta": {"Vzz_1e21_V_per_m2": -4.12, "asymmetry": 0.0, "isotope": "181Ta", "quadrupole_coupling_size_MHz": 316, "highest_NQR_line_MHz": 67.7}, "Ni": {"Vzz_1e21_V_per_m2": -0.97, "asymmetry": 0.39, "Vzz_axis": "along c", "isotope": "61Ni", "quadrupole_coupling_size_MHz": 3.78, "highest_NQR_line_MHz": 1.94}, "Si": {"Vzz_1e21_V_per_m2": -0.87, "asymmetry": 0.0}}}, "structure": {"cell": {"a": 4.832, "c": 7.614}, "sites": [["Ta", "4f", "1/3", "2/3", 0.0623], ["Ni", "6h", 0.8313, 0.6626, 0.25], ["Si", "2a", 0, 0, 0]], "relaxed_in": "r²SCAN", "starting_structure": "a calculated one from the Materials Project"}, "ground_state": {"method": "r²SCAN", "program": "our DFT code", "energy_above_hull_meV_per_atom": 19, "magnetic_order": "ferromagnetic"}, "notes_on_the_results": {"notes": ["By Löwdin's projections, Ni's d orbitals hold 8.76 electrons, and dxy + dx²−y² − (dxz + dyz)/2 − dz² is −0.05, with z along the axis of Vzz. These counts move charge from anions to cations, so they compare only between sites with like neighbours, and to about 0.03 electron. A positive imbalance makes Vzz more positive, but uneven p orbitals, which aren't counted, often outweigh it.", "At Ta and Si, a coarser mesh of k-points may change the gradient by up to a quarter, or by 0.04 × 10²¹ V/m² where it is small."]}, "run_times": {"this_property": ["Our DFT code, r²SCAN single point with electric field gradients, 2 runs (12 atoms, spin-polarised): 23 s (700 k-points) and 36 s (1,521 k-points) on 16 vCPUs (AMD EPYC).", "Our DFT code, r²SCAN single point (12 atoms, 800 k-points, spin-polarised): 32 s on 16 vCPUs (AMD EPYC).", "Together these used 24 vCPU-minutes."]}}